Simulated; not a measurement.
{"title": "On bare rutile TiO₂(110), one Ti atom takes 3 Me₂amd", "sort": "removal by an acid", "process": "A model of a step in thermal atomic layer etching. Materials and reagents are varied systematically, so this pair needn't be a known or workable etch.", "surface": "bare rutile TiO₂(110). The reacting atom is one of the top Ti atoms, chosen for its low coordination. It starts with 5 O as neighbours.", "notation": "Each energy is that of its equation's right side less the left, so it's negative where energy is released. What isn't in square brackets is a gas. Me₂amd is N,N'-dimethylacetamidinate.", "series": [{"series": "On oxides, a metal atom takes 3 Me₂amd", "what_changes": "the surface", "here": "bare rutile TiO₂(110)"}, {"series": "On the (110) face of a rutile dioxide, a metal atom takes 3 Me₂amd", "what_changes": "the compound", "here": "TiO₂"}, {"series": "On bare rutile TiO₂(110), one Ti atom takes 3 of an anionic ligand", "what_changes": "the ligand", "here": "Me₂amd"}, {"series": "On bare rutile TiO₂(110), one Ti atom takes one Me₂amd after another", "what_changes": "their number", "here": 3}], "method": {"slab": "The slab was cut from the bulk crystal, with 3 trilayers, of which the lowest is held. Its back has split water, which stands in for the crystal below. For this record DFT relaxed all but the 54 held atoms of the slab's 126 (Ti₃₆H₁₂O₇₈), in a periodic cell of 10.97 by 10.97 Å at 72° (1.15 nm²) that is 30 Å high.", "dft": "Plane-wave PAW DFT in our DFT code, with a cutoff of 570 eV (around which the plane waves fade out), the Γ point alone, Gaussian smearing of 0.02 eV and a dipole correction. Each gas is one molecule in a box, at the same cutoff. Structures were converged on r²SCAN+rVV10's own forces, to 0.03 eV/Å unless a doubt says otherwise, by our optimiser, in which a learned potential only chooses the next point. Each energy is then a single point with a search for lower electronic states, magnetic ones included. The values in HSE06-D3(BJ), rev-vdW-DF2, RPBE and ωB97M-V are such single points on r²SCAN+rVV10's structures, and not those methods' own minima or saddles. RPBE has no dispersion term, so can put a state that dispersion binds, as it does a large adsorbed molecule, far too high.", "search": "Each changed surface was searched with the potential PET-MAD-S 1.6, learned from r²SCAN without spin, with D3(BJ) added, in 528 to 624 relaxations from random starts, short hot dynamics, ligands placed anew, hops of anions and hops of protons. Only forms in which every ligand is whole and bonded to the reacting atom, and no other metal atom has moved by over 1.6 Å, were counted. Those counts include a deeper search, from new starts and with more moves of anions, for the surface with 2 Me₂amd on its Ti atom and 2 H on its O atoms and the surface with 3 Me₂amd on its Ti atom and 3 H on its O atoms. Molecules' shapes and spins were searched with the learned potential OrbMol-v2. DFT relaxed the lowest one or few of each, and its own lowest is given. A lower form may exist."}, "known_errors": ["This sort missed our check against whether acetylacetone etches oxide powders continuously, a little or not at all, which tests only an order. Over 9 cases, the energy of an atom's whole removal from one flat face in r²SCAN+rVV10 put 7 of 20 like pairs (35%) in the measured order, where the mark was 75% and chance gives 50%. So these energies alone don't tell which oxides an acid etches. No other acid was tested. Split afterwards, 4 of 6 pairs of one valence were right, but only 3 of the other 14. The likely reason is that these energies lack the entropy of the gas that is used up, and so favour a metal that takes more ligands.", "A search with twice the effort and another seed led DFT to a form of one of the changed surfaces over 0.1 eV lower in 11 of 46 repeated cases (by up to 1.33 eV). Those repeats were made without any deeper search. On halides, slabs with 1.5 to 2.1 times the atoms changed 12 cases' energies by 0.076 eV on average (2.1% of their mean size), and by at most 0.22. VASP, on the same structures and where it found the same total moments, changed 26 cases' energies by 0.035 eV on average (1.3% of their mean size), and by at most 0.18. A finer k-mesh changed 24 cases' energies by 0.007 eV on average (0.2% of their mean size), and by at most 0.08.", "With two or more ligands on the atom, one search alone can miss a far lower form. ", "Molecules and crystals passed our check of the changes between like cases, against measured or tabulated enthalpies, which include the vibrations that these energies lack. r²SCAN+rVV10's mean errors, with their shares of the enthalpies' mean size, were 0.17 eV (5%) for 19 sublimations of halides, 0.10 eV (9%) for 13 gaseous dimers and adducts, 0.31 eV (33%) for 9 gas reactions that each exchange two to four F for Cl (half of it from InF₃ alone) and 0.33 eV (35%) for 4 reactions that form gaseous acetylacetonates. In the first two groups its values mostly lie above the enthalpies. On r²SCAN+rVV10's structures the four shares were 4, 8, 50 and 52% in HSE06-D3(BJ); 11, 10, 39 and 46% in rev-vdW-DF2; 43, 42, 41 and 53% in RPBE; 4, 5, 35 and 24% in ωB97M-V.", "Energies are electronic ones, extrapolated to no smearing, with no zero-point, thermal or entropy terms and no spin–orbit coupling. They hold for this slab and coverage, and the slab's size wasn't varied for this case.", "These are differences between minima. No barrier was calculated, nor any decomposition of the ligands, and each gas is the one written molecule, though some would condense or form larger ones."], "doubts": ["Some of these results are doubtful; see the notes after them."], "values": [{"quantity": "energy to take up the last ligand from its acid", "definition": "[the surface with 2 Me₂amd on its Ti atom and 2 H on its O atoms] + H(Me₂amd) → [the surface with 3 Me₂amd on its Ti atom and 3 H on its O atoms]", "eV": {"r²SCAN+rVV10": 0.66, "HSE06-D3(BJ)": 0.61, "rev-vdW-DF2": 0.63, "RPBE": 1.34, "ωB97M-V": 0.6}, "agreement": "The 4 methods with dispersion agree on the sign, and span 0.06 eV, or 9% of r²SCAN+rVV10's value. RPBE, without dispersion, has the same sign as r²SCAN+rVV10."}], "notes": ["In the search for the surface with 2 Me₂amd on its Ti atom and 2 H on its O atoms, the learned potential met a form 1.66 eV below its own lowest, in which a ligand broke up or bonded to another atom than a metal's, and which DFT didn't calculate. That form was passed over, so the state may be metastable.", "In the search for the surface with 3 Me₂amd on its Ti atom and 3 H on its O atoms, the learned potential met a form 2.97 eV below its own lowest, in which a ligand was no longer bonded to the reacting atom, and which DFT didn't calculate. That form was passed over, so the state may be metastable.", "With 3 Me₂amd, the Ti atom has moved 4.6 Å from its site, and is already partly removed."], "states": {"about": "All of these are r²SCAN+rVV10's, unless a key names another method. An atom's number is its place in the cell, and a bonded neighbour is any atom within about 1.3 times the sum of the covalent radii. A slab's gap and edges are those of the whole thin slab at its k-points, surface states and underside included, so they aren't the material's own. The dipole is the whole cell's, and is positive where its positive end is on top. Numbers differ from state to state. Positions are those of the reacting atom, its ligands and their bonded neighbours, or of the atoms around a vacancy, with the vacuum along +z.", "each": [{"state": "the starting surface", "formula": "Ti₃₆H₁₂O₇₈", "bonded_neighbours_Å": {"Ti98": "O86 1.79, O110 1.94, O109 1.94, O119 1.94, O118 1.94"}, "bonds_that_tie_it_to_the_surface_Å": {"Ti98": [1.79, 1.94, 1.94, 1.94, 1.94]}, "bader_charges_e": {"Ti98": 2.33}, "gap_eV": {"r²SCAN+rVV10": 2.27, "HSE06-D3(BJ)": 3.43}, "band_edges_from_the_vacuum_eV": {"r²SCAN+rVV10": {"highest_filled": -7.53, "lowest_empty": -5.26}, "HSE06-D3(BJ)": {"highest_filled": -8.27, "lowest_empty": -4.84}}, "dipole_e_Å": -0.52, "positions_Å": "O86 2.40 1.74 12.84; Ti98 2.40 1.73 14.64; O109 0.49 1.84 14.97; O110 2.87 3.58 14.97; O118 1.93 -0.13 14.95; O119 4.31 1.62 14.95"}, {"state": "the surface with 2 Me₂amd on its Ti atom and 2 H on its O atoms", "formula": "Ti₃₆C₈H₃₂N₄O₇₈", "other_starts_relaxed_by_dft_lie_higher_by_eV": [0.13, 0.22], "bonded_neighbours_Å": {"Ti98": "O109 1.93, O119 1.93, O110 2.05, O118 2.05, N144 2.15, N128 2.15", "H127": "O121 0.97", "H143": "O126 0.97"}, "bonds_that_tie_it_to_the_surface_Å": {"Ti98": [1.93, 1.93, 2.05, 2.05]}, "ligands'_bonds_to_metal_atoms_Å": ["Me₂amd: N128–Ti98 2.15, N132–Ti99 2.13", "Me₂amd: N144–Ti98 2.15, N148–Ti97 2.13"], "rise_from_its_starting_place_Å": 0.94, "bader_charges_e": {"Ti98": 2.3, "N128": -1.25, "N132": -1.25, "N144": -1.25, "N148": -1.25, "sum over the ligands": -0.91}, "gap_eV": {"r²SCAN+rVV10": 1.51, "HSE06-D3(BJ)": 2.41}, "dipole_e_Å": 0.68}, {"state": "the surface with 3 Me₂amd on its Ti atom and 3 H on its O atoms", "formula": "Ti₃₆C₁₂H₄₂N₆O₇₈", "other_starts_relaxed_by_dft_lie_higher_by_eV": [0.05, 0.14, 0.19, 0.22, 0.28], "bonded_neighbours_Å": {"Ti98": "O124 1.82, O125 1.85, N148 2.10, N144 2.14, N131 2.19, N160 2.25, C146 2.56", "H142": "O110 0.98", "H143": "O126 0.96", "H159": "O122 0.97"}, "bonds_that_tie_it_to_the_surface_Å": {"Ti98": [1.82, 1.85]}, "ligands'_bonds_to_metal_atoms_Å": ["Me₂amd: N127–Ti97 2.07, N131–Ti98 2.19", "Me₂amd: N144–Ti98 2.14, N148–Ti98 2.10", "Me₂amd: N160–Ti98 2.25, N164–Ti101 2.14"], "rise_from_its_starting_place_Å": 2.67, "bader_charges_e": {"Ti98": 2.28, "N127": -1.22, "N131": -1.27, "N144": -1.31, "N148": -1.31, "N160": -1.28, "N164": -1.26, "sum over the ligands": -1.58}, "gap_eV": {"r²SCAN+rVV10": 1.44, "HSE06-D3(BJ)": 2.41}, "band_edges_from_the_vacuum_eV": {"r²SCAN+rVV10": {"highest_filled": -4.28, "lowest_empty": -2.84}, "HSE06-D3(BJ)": {"highest_filled": -4.8, "lowest_empty": -2.39}}, "dipole_e_Å": 1.05, "positions_Å": "Ti97 0.16 0.00 14.97; Ti98 3.18 -1.88 17.31; Ti101 6.15 -3.39 14.87; O110 2.85 3.68 15.02; O122 8.07 -6.04 16.17; O124 2.03 -2.56 16.07; O125 4.23 -1.05 16.04; O126 6.73 0.80 16.24; N127 0.26 -0.13 17.03; C128 -1.01 -0.18 17.75; C129 1.24 0.59 17.64; C130 0.89 1.91 18.27; N131 2.47 0.16 17.64; C132 3.51 1.09 18.07; H133 -0.85 -0.23 18.83; H134 -1.68 0.66 17.53; H135 -1.51 -1.11 17.46; H136 1.36 2.71 17.70; H137 -0.18 2.10 18.24; H138 1.25 1.98 19.30; H139 3.46 1.27 19.16; H140 3.42 2.06 17.56; H141 4.49 0.69 17.83; H142 2.39 2.85 14.79; H143 7.27 0.08 16.58; N144 4.03 -1.64 19.25; C145 5.20 -1.20 19.97; C146 2.92 -2.05 19.85; C147 2.73 -2.14 21.33; N148 1.97 -2.35 18.97; C149 0.68 -2.85 19.33; H150 5.92 -0.80 19.25; H151 4.97 -0.40 20.69; H152 5.69 -2.01 20.51; H153 2.14 -1.29 21.68; H154 2.17 -3.04 21.59; H155 3.68 -2.15 21.86; H156 0.13 -2.17 19.99; H157 0.09 -2.97 18.41; H158 0.73 -3.83 19.82; H159 7.46 -5.40 16.56; N160 3.96 -3.97 17.51; C161 3.04 -4.97 18.04; C162 5.25 -4.16 17.70; C163 5.74 -5.26 18.61; N164 6.14 -3.41 17.02; C165 7.36 -3.01 17.71; H166 2.04 -4.77 17.65; H167 3.32 -5.99 17.74; H168 2.99 -4.94 19.14; H169 5.21 -5.27 19.57; H170 6.81 -5.21 18.79; H171 5.53 -6.22 18.12; H172 8.25 -3.58 17.42; H173 7.55 -1.97 17.45; H174 7.25 -3.06 18.79"}, {"state": "H(Me₂amd)", "formula": "C₄H₁₀N₂", "other_starts_relaxed_by_dft_lie_higher_by_eV": [0.05], "bonded_neighbours_Å": {"H1": "N2 1.00"}, "bader_charges_e": {"H1": 0.39, "N6": -1.24}}]}, "notes_on_the_results": {"doubts": ["Binding on this face swings with the number of layers. On the bare slab, split water is bound about 0.1 eV (8%) more strongly than the mean for six and seven layers, and NH₃ within 2% of it. The slab's highest filled level lies in its lower half, about 0.3 eV inside the upper half's gap.", "In the surface with 2 Me₂amd on its Ti atom and 2 H on its O atoms the ligands come within 3.0 Å of their periodic images, so its energy is that of a crowded layer.", "In the surface with 3 Me₂amd on its Ti atom and 3 H on its O atoms the ligands come within 2.1 Å of their periodic images, so its energy is that of a crowded layer."]}, "run_times": ["r²SCAN+rVV10 relaxation in our DFT code, with the learned potential PET-MAD choosing the steps, 10 runs (126 to 174 atoms): 57 to 455 s each on 16 vCPUs (AMD EPYC, Intel Xeon).", "r²SCAN+rVV10 single point in our DFT code, with a search for lower electronic states, 10 runs (126 to 174 atoms): 87 to 574 s each on 16 vCPUs (AMD EPYC, Intel Xeon).", "search for low forms with the learned potential PET-MAD and D3(BJ), 7 runs (129 to 174 atoms): 2,097 to 7,437 s each on 16 vCPUs (AMD EPYC).", "search for low forms with the learned potential PET-MAD and D3(BJ) (126 atoms): 2,694 s on 32 vCPUs (AMD EPYC).", "rev-vdW-DF2 single point in our DFT code, with a search for lower electronic states, 3 runs (126 to 174 atoms): 41 to 100 s each on 16 vCPUs (AMD EPYC, AMD EPYC 9755).", "RPBE single point in our DFT code, with a search for lower electronic states, 3 runs (126 to 174 atoms): 26 to 201 s each on 16 vCPUs (AMD EPYC, Intel Xeon).", "HSE06-D3(BJ) single point in our DFT code, with a search for lower electronic states (126 atoms): 19 s on one H200.", "ωB97M-V single point in our DFT code, with a search for lower electronic states, 3 runs (126 to 174 atoms): 35 to 42 s each on one H100.", "HSE06-D3(BJ) single point in our DFT code, with a search for lower electronic states, 2 runs (158 to 174 atoms): 20 to 26 s each on one H100.", "search for a molecule's low forms with the learned potential OrbMol-v2 (16 atoms): 80 s on 8 vCPUs (AMD EPYC).", "r²SCAN+rVV10 relaxation of a molecule in our DFT code, with the learned potential OrbMol-v2 choosing the steps, 2 runs (16 atoms): 28 to 30 s each on 16 vCPUs (AMD EPYC).", "r²SCAN+rVV10 single point of a molecule in our DFT code, with a search for lower electronic states, 2 runs (16 atoms): 45 to 47 s each on 8 vCPUs (AMD EPYC).", "rev-vdW-DF2 single point of a molecule in our DFT code, with a search for lower electronic states (16 atoms): 47 s on 8 vCPUs (AMD EPYC).", "RPBE single point of a molecule in our DFT code, with a search for lower electronic states (16 atoms): 29 s on 8 vCPUs (AMD EPYC).", "HSE06-D3(BJ) single point of a molecule in our DFT code, with a search for lower electronic states (16 atoms): 27 s on 16 vCPUs (AMD EPYC).", "ωB97M-V single point of a molecule in our DFT code, with a search for lower electronic states (16 atoms): 129 s on 16 vCPUs (AMD EPYC)."]}